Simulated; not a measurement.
{"formula": "Sr5YIn6", "space_group": "Immm", "property": "relaxed structure and formation energy", "method": {"name": "r²SCAN", "program": "dft", "known_error": "On alloys and other crystals with few anions or none in our tests, it missed measured formation enthalpies by 0.05 eV per atom and volumes by 1.5% on average. Its competing phases and elements may have used any of our builds. Put on one zero, their energies agreed within 0.13 meV per atom in nine of ten, but about one magnetic run in fifty ended in another state."}, "notes": ["A learned potential took the relaxation's first steps, and DFT finished it. No distortion of lower symmetry was looked for, except any that an order of spins or orbitals brings, so the crystal may be unstable against one.", "The hull is built from a list of measured and predicted phases of these elements, in the same method. Most of those were relaxed by a learned potential and then loosely by DFT, which in a few left the potential's cell as it was.", "In our tests the cohesive energies of 22 transition metals missed by 0.4 eV per atom on average, and a compound carries its elements' errors in proportion.", "The states at the Fermi level are averaged over about 0.1 eV.", "A label such as Sr1 counts that element's sites, in the structure's order.", "The formation energy is relative to fcc Sr (ferromagnetic in r²SCAN, unlike the real metal; the moments lower that metal by about 8 meV per Sr atom), hcp Y (ferromagnetic in r²SCAN, unlike the real metal; the moments lower that metal by about 40 meV per Y atom) and tetragonal In."], "values": {"formation_energy_eV_per_atom": -0.552, "energy_above_hull_meV_per_atom": 22, "cohesive_energy_eV_per_atom": 2.84, "band_gap_eV": 0.0, "states_at_fermi_level_per_eV_per_atom": 0.46, "unenhanced_sommerfeld_coefficient_mJ_per_K2_per_mol_of_atoms": 1.1, "density_g_per_cm3": 5.26, "volume_Å3_per_atom": 32.0, "magnetic_order": "none", "dimensions_of_bonding": 3, "is_polar": false, "nearest_neighbours_Å": {"Y–In": 3.22, "In–In": 3.25, "Sr–In": 3.37}, "neighbours": {"Sr1": "8 In (4 at 3.48 and 4 at 3.66 Å), 2 Y at 3.90 Å and 4 Sr at 3.96 Å", "Sr2": "8 In (4 at 3.37, 2 at 3.49 and 2 at 3.54 Å) and 4 Sr (2 at 3.92 and 2 at 3.95 Å)", "Sr3": "8 In (2 at 3.55, 2 at 3.58 and 4 at 3.60 Å) and 6 Sr (2 at 3.92, 2 at 3.95 and 2 at 3.96 Å)", "Y": "8 In (4 at 3.22 and 4 at 3.30 Å) and 2 Sr at 3.90 Å", "In1": "1 In at 3.25 Å, 2 Y at 3.30 Å and 6 Sr (2 at 3.54, 2 at 3.55 and 2 at 3.66 Å)", "In2": "1 Y at 3.22 Å, 7 Sr at 3.37 to 3.60 Å and 1 In at 3.44 Å"}, "lowest_mixture_of_other_formulas": [{"formula": "SrIn", "space_group": "Fdd2", "share_of_atoms": 0.833, "formation_energy_eV_per_atom": -0.564, "structure_is_from": "the Materials Project"}, {"formula": "YIn", "space_group": "Cmcm", "share_of_atoms": 0.167, "formation_energy_eV_per_atom": -0.621, "structure_is_by_analogy": true}], "energy_above_that_mixture_meV_per_atom": 22}, "structure": {"cell": {"a": 5.734, "b": 7.793, "c": 17.188}, "sites": [["Sr", "2a", 0, 0, 0], ["Sr", "4i", 0, 0, 0.3169], ["Sr", "4j", 0.5, 0, 0.159], ["Y", "2d", 0.5, 0, 0.5], ["In", "4h", 0, 0.2085, 0.5], ["In", "8l", 0, 0.2793, 0.1581]], "relaxed_in": "r²SCAN", "before_relaxation": {"source": "a calculated one from the Alexandria database", "space_group": "Immm", "cell": {"a": 5.706, "b": 7.961, "c": 17.096}, "sites": [["Sr", "2a", 0, 0, 0], ["Sr", "4i", 0, 0, 0.3192], ["Sr", "4j", 0.5, 0, 0.1605], ["Y", "2d", 0.5, 0, 0.5], ["In", "4h", 0, 0.2144, 0.5], ["In", "8l", 0, 0.2736, 0.1581]]}}, "notes_on_the_results": {"notes": ["The YIn in the mixture lies 17 meV per atom below a measured form, which is in space group Pm-3m (COD 1539397).", "No other structure of this formula was found to lie lower.", "No moments survive from a start with parallel spins."]}, "run_times": {"relaxation_and_ground_state": ["The learned potential PET-MAD, first guess at the structure, which DFT may not use (12 atoms): 11 s on 4 vCPUs (AMD EPYC).", "r²SCAN single point, 3 runs (12 atoms): from 13 s (96 k-points, light settings) to 26 s (24 k-points, spin-polarised) on 4 vCPUs (AMD EPYC), summing to 61 s.", "r²SCAN single point (12 atoms, 240 k-points): 10 s on 16 vCPUs (AMD EPYC).", "r²SCAN relaxation (12 atoms, 120 k-points, 4 steps): 13 s on 16 vCPUs (AMD EPYC).", "r²SCAN single point with band energies (12 atoms, 135 k-points, bands at 116 k-points): 14 s on 16 vCPUs (AMD EPYC).", "Together these used 15 vCPU-minutes."]}}